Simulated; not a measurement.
{"formula": "Ba2VSe5", "space_group": "Cm", "property": "relaxed structure and formation energy", "method": {"name": "r²SCAN+rVV10", "program": "dft"}, "notes": ["A learned potential took the relaxation's first steps, and DFT finished it. No distortion of lower symmetry was looked for, except any that an order of spins or orbitals brings, so the crystal may be unstable against one.", "The hull is built from a list of measured and predicted phases of these elements, in the same method. Most of those were relaxed by a learned potential and then loosely by DFT, which in a few left the potential's cell as it was.", "In our tests the cohesive energies of 22 transition metals missed by 0.4 eV per atom on average, and a compound carries its elements' errors in proportion.", "The states at the Fermi level are averaged over about 0.1 eV.", "A label such as Ba1 counts that element's sites, in the structure's order.", "The formation energy is relative to bcc Ba, bcc V and trigonal Se.", "Our list of phases has no other structure of this formula, so none was compared."], "structure": {"cell": {"a": 11.687, "b": 6.994, "c": 7.445, "beta": 128.43}, "sites": [["Ba", "2a", 0, 0, 0], ["Ba", "2a", 0.4942, 0, 0.5013], ["V", "2a", 0.1887, 0, 0.6472], ["Se", "2a", 0.9485, 0, 0.4134], ["Se", "4b", 0.2535, 0.2032, 0.9767], ["Se", "4b", 0.2518, 0.2519, 0.5159]], "relaxed_in": "r²SCAN+rVV10", "before_relaxation": {"source": "a calculated one from the Alexandria database", "space_group": "Cm", "cell": {"a": 11.834, "b": 7.087, "c": 7.546, "beta": 128.28}, "sites": [["Ba", "2a", 0, 0, 0], ["Ba", "2a", 0.4928, 0, 0.4981], ["V", "2a", 0.1871, 0, 0.6431], ["Se", "2a", 0.947, 0, 0.4079], ["Se", "4b", 0.2524, 0.2004, 0.9724], ["Se", "4b", 0.2523, 0.2527, 0.5181]]}}, "values": {"formation_energy_eV_per_atom": -1.44, "energy_above_hull_meV_per_atom": 105, "cohesive_energy_eV_per_atom": 4.3, "band_gap_eV": 0.0, "states_at_fermi_level_per_eV_per_atom": 0.22, "unenhanced_sommerfeld_coefficient_mJ_per_K2_per_mol_of_atoms": 0.53, "density_g_per_cm3": 5.02, "volume_Å3_per_atom": 29.8, "magnetic_order": "none", "dimensions_of_bonding": 3, "is_polar": true, "nearest_neighbours_Å": {"V–Se": 2.2, "Ba–Se": 3.38}, "neighbours": {"Ba1": "9 Se at 3.38 to 3.53 Å [1 more Se at 4.02 Å]", "Ba2": "10 Se at 3.39 to 3.56 Å", "V": "5 Se (1 at 2.20, 2 at 2.34 and 2 at 2.51 Å) [VSe₅ square pyramid]", "Se1": "1 V at 2.20 Å and 3 Ba (1 at 3.48 and 2 at 3.54 Å)", "Se2": "1 V at 2.51 Å, 1 Se at 2.84 Å (V–Se–Se 56°) and 4 Ba at 3.39 to 3.56 Å", "Se3": "1 V at 2.34 Å and 4 Ba at 3.38 to 3.53 Å"}, "shortest_distances_of_other_pairs_Å": {"Ba–V": 3.86}, "lowest_mixture_of_other_formulas": [{"formula": "BaVSe3", "space_group": "Cmc2_1", "share_of_atoms": 0.625, "formation_energy_eV_per_atom": -1.487, "structure_is_from": "the Materials Project"}, {"formula": "BaSe3", "space_group": "P-42_1m", "share_of_atoms": 0.25, "formation_energy_eV_per_atom": -1.266, "structure_is_from": "the Materials Project"}, {"formula": "BaSe", "space_group": "Fm-3m", "share_of_atoms": 0.125, "formation_energy_eV_per_atom": -2.395, "structure_is_from": "the Materials Project"}], "energy_above_that_mixture_meV_per_atom": 105}, "notes_on_the_results": {"notes": ["Through its 9 Se, Ba1 shares faces with 4 Ba and 1 V, edges with 2 Ba and 3 V, and corners with 8 Ba. Through its 10 Se, Ba2 shares faces with 4 Ba and 2 V, edges with 2 Ba and 2 V, and corners with 10 Ba. Through its 5 Se, V shares faces with 3 Ba, and edges with 5 Ba.", "No lower state came from starting with parallel spins."], "on_the_method": {"known_error": "On compounds with a large volume per atom in our tests, it missed measured formation enthalpies by 0.06 eV per atom and volumes by 1.7% on average. Its competing phases and elements may have used any of our builds. Put on one zero, their energies agreed within 0.13 meV per atom in nine of ten, but about one magnetic run in fifty ended in another state."}}, "run_times": {"relaxation_and_ground_state": ["The learned potential PET-OMat, first guess at the structure, which DFT may not use (8 atoms): 7 s on 4 vCPUs (AMD EPYC).", "r²SCAN+rVV10 single point, 2 runs (8 atoms): 16 s (5×5×5 k-mesh, light settings) and 18 s (45 k-points, spin-polarised) on 4 vCPUs (AMD EPYC).", "r²SCAN+rVV10 single point, 3 runs (8 atoms): from 8 s (5×5×5 k-mesh, spin-polarised, light settings) to 15 s (392 k-points) on 16 vCPUs (AMD EPYC), summing to 32 s.", "r²SCAN+rVV10 relaxation (8 atoms, 160 k-points, 6 steps): 20 s on 16 vCPUs (AMD EPYC).", "r²SCAN+rVV10 single point with band energies (8 atoms, 192 k-points, bands at 271 k-points): 29 s on 16 vCPUs (AMD EPYC).", "Together these used 24 vCPU-minutes."]}}